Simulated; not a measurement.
{"formula": "La2Pd3Sn4Ge", "space_group": "P-4m2", "property": "optical response and colour of a metal", "method": {"name": "r²SCAN", "program": "dft", "known_error": "In our tests on 21 metals, its reflectance near 633 nm missed the measured one by 4 percentage points in the median, but by 19 to 28 in copper, TiN and AuAl₂, and in an earlier test by 38 in VN."}, "notes": ["The spectrum is that of independent particles, without local fields or spin–orbit coupling. The free electrons' damping isn't calculated, but taken as 0.1 eV. The transitions between bands are smeared by 0.1 eV, and their lifetimes, which would smooth peaks and dips, are left out.", "A reflectance is a flat surface's at normal incidence, and the colour is that of its mirror reflection in daylight. They and ε are means over polarisations. The film is free-standing and has that mean ε, and the sunlight is AM1.5G. The sphere is far smaller than the wavelength, and a value for a range is a mean over photon energy.", "r²SCAN misplaces the f levels of La, so the transitions from or to them are unreliable.", "The lowest plasmon is taken as the first energy at which ε₁ rises through zero with an ε₂ under 2, or under 5 if that zero is sharp. The strongest peak of energy loss can lie far higher. Over 8 eV ε₁ often grazes zero, so the plasmon can be many eV wide, and another zero could have counted. Its energy hasn't been tested against measurement."], "structure": {"cell": {"a": 4.669, "c": 10.643}, "sites": [["La", "2g", 0, 0.5, 0.2462], ["Pd", "1a", 0, 0, 0], ["Pd", "2g", 0, 0.5, 0.6248], ["Sn", "1c", 0.5, 0.5, 0.5], ["Sn", "1d", 0, 0, 0.5], ["Sn", "2g", 0, 0.5, 0.8675], ["Ge", "1b", 0.5, 0.5, 0]], "relaxed_in": "r²SCAN", "starting_structure": "a calculated one from the Alexandria database"}, "values": {"unscreened_plasma_energy_of_free_electrons_eV": 3.89, "least_unscreened_plasma_energy_over_polarisations_eV": 3.01, "polarisation_of_plasmon_and_onset": "across c", "lowest_plasmon_eV": 12.53, "interband_onset_eV": null, "reflectance_percent": {"450 nm": 50, "550 nm": 52, "633 nm": 56, "650 nm": 57}, "permittivity_at_633_nm": {"ε1": -3.2, "ε2": 18}, "interband_ε2": {"0.5 eV": 81, "0.75 eV": 37, "1 eV": 32, "1.25 eV": 24, "1.5 eV": 23, "2 eV": 17, "3 eV": 13, "5 eV": 8.3}, "plasmonic_quality_−ε1/ε2_at_633_nm": 0.18, "colour_CIELAB": {"L*": 78, "a*": 1, "b*": 3, "C*": 3}, "sunlight_absorbed_by_an_opaque_piece_percent": 41, "daylight_through_a_10_nm_film_percent": 27, "width_of_hyperbolic_range_eV": 0.0, "absorption_of_a_small_sphere_in_water_um2_per_um3": {"400 to 700 nm": 17, "700 to 1350 nm": 5.7}, "mean_interband_ε2_from_800_to_2500_nm": 35}, "ground_state": {"method": "r²SCAN", "program": "dft", "energy_above_hull_meV_per_atom": 63, "magnetic_order": "none"}, "notes_on_the_results": {"notes": ["The free electrons' plasma energy is 3.89 eV (4.3 across c and 3.0 along c). The plasmon is given for light polarised across c, where the crystal conducts best. With the transitions between bands, the lowest plasmon lies at 12.53 eV, where that polarisation's ε₁ rises through zero and ε₂, with the free electrons' part, is 0.85.", "For light polarised across c, the ε₂ of the transitions between bands is already over 1 at 0.3 eV, the lowest energy that is looked at, so no onset is given. A clear window, in which it stays under 1 just above the plasmon, is looked for only where the plasmon lies under 5 eV.", "At 633 nm, by axis, ε is −5.5 + 18i across c and 1.5 + 18i along c. Depending on the polarisation, it reflects 59% across c and 51% along c, a contrast of 8 points.", "The absorption of a small sphere of it in water has no strong, clear peak between 0.5 and 5 eV, but rises to 62 μm² per μm³ by 5 eV. The sphere's plasmon needs ε₁ near −3.5 and a small ε₂.", "From 1.23 eV to 3.06 eV, ε₁ is negative for one polarisation and positive for another, and that is the widest of several such stretches. But to count as hyperbolic it has to be larger in size than ε₂ in both, and no such range is 0.05 eV wide. Within that stretch it comes nearest at 1.36 eV, where ε is −7.5 + 27i across c and 3.8 + 20i along c."]}, "run_times": {"this_property": ["r²SCAN single point with independent-particle optics (10 atoms, 256 k-points, 128-point k-mesh for the optics, 179 bands, k·p interpolation between the k-points): 2.9 min on 4 vCPUs (AMD EPYC)."]}}